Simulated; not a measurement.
{"formula": "MnGa2S4", "space_group": "P-42m", "property": "band gap", "method": {"name": "HSE06, without phonons or spin–orbit coupling", "program": "dft", "known_error": "In our tests on eight chalcogenides of divalent manganese, HSE06 missed the measured gap by 0.3 eV on average, and was about 1 eV too narrow in the one oxide."}, "notes": ["Whether the gap is direct is judged in the zone of the magnetic cell, which is twice as large as the crystal's primitive cell and folds its bands.", "Excitations within a partly filled d shell can absorb light far below this gap.", "The remaining notes are on the crystal's structure and ground state.", "r²SCAN can choose the wrong magnetic order, or give one to a crystal that really has none."], "caution": "The crystal's structure or ground state is in some doubt; see the notes after the results.", "values": {"band_gap_eV": 2.66, "gap_type": "indirect, but nearly direct", "least_direct_gap_eV": 2.69}, "measured": ["Measured on MnGa2S4 (I-4): band gap 3.47 eV (single crystal, in the basal plane, spectroscopic ellipsometry).", "Measured on MnGa2S4 (I-4): band gap 3.75 eV (single crystal, along c, spectroscopic ellipsometry)."], "structure": {"cell": {"a": 5.189, "c": 5.627}, "sites": [["Mn", "1a", 0, 0, 0], ["Ga", "2f", 0.5, 0, 0.5], ["S", "4n", 0.2627, 0.2627, 0.2559]], "relaxed_in": "r²SCAN", "starting_structure": "a calculated one from the Alexandria database"}, "ground_state": {"method": "r²SCAN", "program": "dft", "energy_above_hull_meV_per_atom": 10, "band_gap_eV": 1.81, "magnetic_order": "antiferromagnetic"}, "notes_on_the_results": {"notes": ["The remaining notes are on the crystal's structure and ground state.", "The crystal lies 10 meV per atom above another structure of this formula, one from the Materials Project in space group I-4."]}, "run_times": {"this_property": ["HSE06 single point with band energies (14 atoms, 36 k-points, bands at 2 k-points, spin-polarised): 34 s on 16 vCPUs (AMD EPYC)."]}}